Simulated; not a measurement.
{"formula": "Ge2SeS", "space_group": "R3m", "property": "a calculation that gave no result", "of": {"calculation": "the study of a defect", "settings": {"put": "vacancy", "on": "S", "light": true}}, "method": {"name": "the study of a defect, for the crystal as relaxed in r²SCAN+rVV10", "program": "VASP 6.6.1"}, "caution": "The crystal's structure or ground state is in some doubt; see the notes after the results.", "structure": {"cell": {"a": 3.591, "c": 26.787}, "sites": [["Ge", "3a", 0, 0, 0], ["Ge", "3a", 0, 0, 0.164], ["Se", "3a", 0, 0, 0.5513], ["S", "3a", 0, 0, 0.3819]], "relaxed_in": "r²SCAN+rVV10", "starting_structure": "a calculated one from the Alexandria database"}, "ground_state": {"method": "r²SCAN+rVV10", "program": "our DFT code", "energy_above_hull_meV_per_atom": 96, "magnetic_order": "none"}, "notes_on_the_results": {"notes": ["The perfect supercell's relaxation ran out of time or didn't settle.", "The remaining notes are on the crystal's structure and ground state.", "Another structure of this formula, one from the Materials Project in space group Pmc2_1, lies 65 meV per atom below the crystal.", "In r²SCAN+rVV10, a gap as narrow as this crystal's is often half the real one, or less."]}, "run_times": {"this_calculation": ["Our DFT code, r²SCAN single point, 2 runs (4 atoms): 6 s (100 k-points) and 9 s (432 k-points) on 4 vCPUs (AMD EPYC).", "Our DFT code, r²SCAN single point with band energies, 2 runs (4 atoms, 338 k-points): 9 s (bands at 26 k-points) and 13 s (bands at 145 k-points) on 4 vCPUs (AMD EPYC).", "Our DFT code, HSE06 single point with band energies (4 atoms, 169 k-points, bands at 3 k-points): 61 s on 16 vCPUs (AMD EPYC).", "Our DFT code, r²SCAN single point with band energies (4 atoms, 256 k-points, bands at 4 k-points): 7 s on 4 vCPUs (AMD EPYC).", "Our DFT code, r²SCAN DFPT Γ-point phonons, permittivity and Born charges with their ground state (4 atoms, 338 k-points, further k-points of its own for the field's response): 25 s on 16 vCPUs (AMD EPYC)."]}}